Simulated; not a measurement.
{"material": "amorphous SiO₂/largely crystalline HfO₂ with an oxide layer of 50% Po and 50% Th", "family": "dipole layers between amorphous silica and largely crystalline hafnia", "design": {"dopant": "Th", "codopant": "Po", "share": 50}, "added_cations_1e14_per_cm2": {"Po": 3.63, "Th": 3.63}, "method": "Learned potentials made this structure. NEP89 quenched the two films, and PET-MAD relaxed them, and then, with every mass set to 25 u, melted the middle of the stack at 5000 K, held it at 3200 K for 4.5 ps, cooled it to 1400 K in 9 ps and then to 100 K, and relaxed it. r²SCAN at 500 eV (PAW, Γ point, dipole correction) then relaxed it for up to 12 steps, towards 0.12 eV/Å. Atoms tagged 0 stayed where the potentials put them, and those tagged 2 moved as one body. The undoped stacks' and crystalline oxides' values were calculated beforehand in the DFT code, with the same PAW files. A threshold shift is the vacuum step of a blank, which is the same stack with a layer of HfO₂, less this stack's.", "check_against_measurements": "This method missed its check: for six elements, differences between mean shifts were 0.32 V off, where 0.25 was allowed and predicting no change gives 0.44. That supports a large change's direction, and not its size. The other quantities are unchecked. No measured shift was compared for Po. No measured shift was compared for Th.", "limits": "There is no silicon channel, gate metal or fixed charge, and the layer was put at the interface by hand. The potentials have no explicit long-range electrostatics. PET-MAD's energies favour large dipoles more than r²SCAN's do, so it probably exaggerates differences between layers. The slab's free faces can set its gap. The melt's height is fixed by an assumed volume for each oxide, which the added thickness mostly repeats.", "note": "This is one small glass. Its step scatters from glass to glass by 0.6 to 1.2 V, depending on the layer, so only the mean of many is a prediction. A state's shares are as the DFT code divides it among the atoms, and another division would give other shares.", "zero_of_the_shifts": "The blank only adds HfO₂ to HfO₂, which should shift nothing, yet its vacuum step lies 0.26 ± 0.05 V from that of the stack with no layer, for an unknown cause. So the zero of these shifts is unsure by about that much, and those from the blank were mostly more negative than the measured ones.", "threshold_shift_of_all_cells_V": {"mean": -0.834, "standard_error": 0.07, "cells": 127, "mean_from_the_stack_with_no_layer": -0.569}, "r2SCAN": {"vacuum_step_hafnia_less_silica_eV": -0.637, "slab_gap_eV": 3.599, "highest_filled_state_shares": {"Si": 0.0, "O": 0.95, "Hf": 0.04, "Th": 0.0, "Po": 0.01}, "lowest_empty_state_shares": {"Si": 0.02, "O": 0.48, "Hf": 0.01, "Th": 0.03, "Po": 0.46}, "threshold_shift_V": -0.61, "largest_force_left_eV_per_angstrom": 0.084, "dopants": {"Po": {"effective_coordination_number": 3.88, "oxygen_bond_angstrom": 2.11, "share_of_its_oxygens_on_Si": 0.47, "share_of_its_oxygens_on_Hf": 0.4}, "Th": {"effective_coordination_number": 5.83, "oxygen_bond_angstrom": 2.345, "share_of_its_oxygens_on_Si": 0.38, "share_of_its_oxygens_on_Hf": 0.57}}, "Si_O_Si_bridges": 41, "oxygens_on_one_Si": 15, "O_O_bonds": 0}, "structure_from_the_learned_potentials": {"cell_angstrom": [10.5, 10.5, 30.0], "elements": "Si O O O O O O Si O Si O O Si O Si Si O O O O O O O Si O Si Si Si O Si O O Si O Si O O O Si Si O O O O O O Si Si O O O O O O Si Si O O O O O Si Si O O O O Si O Si O Si Hf O O Hf O O Hf Hf Hf O O Hf O O Hf O O O O O O Hf Hf O O Hf O O O O O O O O Hf O O Hf O O Hf Hf O O Hf O O O O O O Hf O Hf O O O Hf O O O Hf Hf Hf Hf O O O O O Hf Hf Th O Po O O O Po Po O O O O Po O O O O Th O O O Th Th O", "tags": "111010101010111010011001010101100011111010010110000111001101001101000001211112221112221121212212111211121112221221221211222121111212212121212222111111111111111111111111", "positions_angstrom": [[8.498, 3.253, 11.718], [3.318, 10.425, 10.833], [3.504, 6.362, 13.006], [4.388, 4.452, 6.318], [2.35, 8.412, 11.947], [7.135, 4.186, 6.25], [2.161, 2.035, 11.988], [8.097, 5.47, 6.626], [0.721, 0.07, 11.176], [2.338, 1.19, 6.062], [6.392, 1.175, 10.061], [5.652, 2.505, 7.695], [5.565, 7.287, 9.882], [6.854, 6.276, 10.248], [10.454, 4.047, 15.781], [0.326, 8.301, 8.687], [3.752, 10.038, 15.727], [5.387, 7.601, 8.295], [7.51, 8.94, 7.229], [5.656, 7.831, 13.084], [6.134, 8.596, 10.635], [2.685, 3.723, 8.03], [7.8, 0.941, 7.819], [0.748, 1.722, 11.186], [9.202, 10.196, 5.673], [6.344, 1.118, 11.684], [0.176, 9.542, 6.005], [2.871, 6.876, 11.583], [9.549, 5.746, 5.925], [3.501, 1.485, 11.217], [9.91, 2.421, 11.717], [5.148, 8.707, 6.033], [6.307, 1.23, 8.467], [0.181, 9.492, 7.619], [1.969, 9.542, 10.836], [4.601, 7.031, 15.339], [9.771, 8.087, 9.908], [4.114, 6.845, 10.5], [7.365, 5.022, 9.357], [5.132, 10.328, 6.29], [8.548, 4.474, 12.753], [1.743, 5.409, 6.09], [5.978, 4.854, 8.532], [1.53, 6.122, 11.047], [0.517, 6.892, 7.897], [3.563, 2.193, 9.764], [4.965, 6.526, 13.796], [0.481, 6.482, 6.323], [0.49, 7.967, 5.537], [2.345, 2.781, 5.604], [3.814, 0.568, 5.744], [6.684, 10.227, 12.429], [1.713, 8.757, 9.456], [9.585, 3.309, 16.962], [2.765, 4.144, 6.46], [6.256, 7.944, 6.965], [8.018, 3.847, 10.262], [0.141, 2.759, 14.795], [8.501, 5.274, 8.201], [4.841, 1.644, 12.098], [6.557, 0.323, 5.627], [7.849, 10.387, 6.558], [6.743, 8.61, 12.147], [0.652, 9.274, 15.11], [1.267, 0.123, 5.432], [0.943, 2.323, 9.69], [5.297, 0.058, 7.915], [2.272, 2.344, 8.775], [1.971, 1.234, 7.646], [5.749, 4.013, 7.141], [7.004, 6.656, 6.346], [0.756, 8.888, 17.253], [9.761, 2.357, 24.132], [4.449, 6.303, 18.343], [4.437, 4.112, 20.082], [0.484, 5.918, 20.415], [5.225, 1.31, 16.867], [3.363, 4.105, 24.559], [1.921, 7.604, 23.037], [4.512, 5.854, 24.125], [5.549, 5.8, 20.345], [0.767, 0.069, 17.21], [7.246, 6.575, 15.1], [9.76, 5.856, 24.141], [5.761, 5.855, 22.54], [5.803, 0.604, 24.506], [0.568, 2.213, 20.455], [4.446, 0.889, 20.021], [8.612, 7.607, 24.568], [1.696, 0.489, 20.796], [8.615, 0.613, 24.567], [9.702, 0.617, 20.804], [8.613, 4.104, 24.562], [4.51, 9.351, 24.131], [0.179, 9.357, 20.508], [0.511, 9.349, 22.556], [6.887, 4.192, 20.975], [8.224, 4.004, 18.408], [6.8, 2.722, 14.939], [0.554, 4.107, 24.505], [6.962, 7.7, 20.661], [1.828, 2.469, 18.855], [4.141, 9.207, 18.654], [3.039, 9.353, 22.743], [9.548, 5.23, 15.128], [1.76, 7.565, 20.916], [5.97, 6.139, 16.897], [8.29, 2.357, 22.743], [0.555, 0.606, 24.506], [7.176, 7.606, 23.034], [8.27, 0.771, 17.275], [3.363, 7.604, 24.558], [9.762, 9.355, 24.143], [8.315, 7.453, 19.151], [8.29, 9.358, 22.756], [3.035, 5.854, 22.742], [8.219, 0.79, 19.389], [0.518, 2.355, 22.55], [4.427, 7.592, 20.626], [6.875, 0.64, 20.967], [0.509, 5.859, 22.554], [3.042, 2.353, 22.749], [5.804, 4.111, 24.506], [5.621, 2.546, 20.458], [3.364, 0.602, 24.562], [5.434, 9.504, 20.338], [9.379, 2.636, 19.459], [6.886, 2.491, 18.922], [7.295, 4.615, 16.676], [7.178, 0.607, 23.039], [9.72, 7.532, 20.68], [8.288, 5.857, 22.753], [5.803, 7.601, 24.502], [7.528, 4.596, 14.566], [7.174, 4.107, 23.034], [3.019, 7.551, 19.16], [4.51, 2.354, 24.138], [1.251, 4.099, 20.95], [5.764, 2.361, 22.555], [1.345, 8.92, 18.846], [0.554, 7.606, 24.515], [5.764, 9.35, 22.549], [1.925, 4.104, 23.033], [1.927, 0.603, 23.035], [3.032, 0.619, 18.137], [7.409, 2.181, 12.217], [2.699, 8.56, 14.893], [9.07, 9.385, 19.174], [1.34, 4.717, 16.328], [9.935, 7.965, 17.124], [2.726, 4.176, 17.758], [9.924, 6.619, 11.433], [8.206, 7.962, 12.444], [0.125, 7.23, 13.17], [8.242, 9.787, 15.103], [6.895, 5.724, 18.826], [4.748, 2.616, 15.347], [2.893, 2.375, 16.586], [7.047, 7.84, 17.384], [6.602, 9.991, 18.808], [5.698, 5.089, 13.74], [9.193, 7.68, 14.891], [9.39, 5.571, 19.133], [1.75, 5.96, 18.873], [4.65, 4.356, 16.422], [9.779, 0.957, 15.711], [6.47, 9.921, 16.605], [2.153, 8.047, 16.812]]}, "structure_after_r2SCAN": {"cell_angstrom": [10.5, 10.5, 30.0], "elements": "Si O O O O O O Si O Si O O Si O Si Si O O O O O O O Si O Si Si Si O Si O O Si O Si O O O Si Si O O O O O O Si Si O O O O O O Si Si O O O O O Si Si O O O O Si O Si O Si Hf O O Hf O O Hf Hf Hf O O Hf O O Hf O O O O O O Hf Hf O O Hf O O O O O O O O Hf O O Hf O O Hf Hf O O Hf O O O O O O Hf O Hf O O O Hf O O O Hf Hf Hf Hf O O O O O Hf Hf Th O Po O O O Po Po O O O O Po O O O O Th O O O Th Th O", "tags": "111010101010111010011001010101100011111010010110000111001101001101000001211112221112221121212212111211121112221221221211222121111212212121212222111111111111111111111111", "positions_angstrom": [[8.486, 3.338, 11.75], [3.306, 10.516, 10.833], [3.433, 6.412, 13.003], [4.388, 4.452, 6.318], [2.409, 8.504, 11.931], [7.135, 4.186, 6.25], [2.121, 2.102, 11.992], [8.097, 5.47, 6.626], [0.712, 0.119, 11.177], [2.338, 1.19, 6.062], [6.385, 1.251, 10.06], [5.652, 2.505, 7.695], [5.533, 7.32, 9.881], [6.823, 6.312, 10.25], [10.493, 4.669, 15.69], [0.326, 8.301, 8.687], [4.077, 10.296, 15.39], [5.387, 7.601, 8.295], [7.51, 8.94, 7.229], [5.495, 7.97, 12.942], [6.098, 8.676, 10.552], [2.685, 3.723, 8.03], [7.8, 0.941, 7.819], [0.719, 1.771, 11.179], [9.202, 10.196, 5.673], [6.3, 1.245, 11.68], [0.176, 9.542, 6.005], [2.833, 6.945, 11.582], [9.549, 5.746, 5.925], [3.472, 1.573, 11.23], [9.885, 2.474, 11.726], [5.148, 8.707, 6.033], [6.307, 1.23, 8.467], [0.181, 9.492, 7.619], [1.973, 9.606, 10.826], [4.486, 7.308, 15.238], [9.747, 8.123, 9.885], [4.084, 6.87, 10.496], [7.358, 5.061, 9.362], [5.132, 10.328, 6.29], [8.55, 4.573, 12.763], [1.743, 5.409, 6.09], [5.978, 4.854, 8.532], [1.437, 6.245, 11.133], [0.517, 6.892, 7.897], [3.553, 2.25, 9.768], [4.887, 6.691, 13.742], [0.481, 6.482, 6.323], [0.49, 7.967, 5.537], [2.345, 2.781, 5.604], [3.814, 0.568, 5.744], [6.565, 10.335, 12.4], [1.704, 8.787, 9.463], [9.604, 3.944, 16.87], [2.765, 4.144, 6.46], [6.256, 7.944, 6.965], [8.016, 3.909, 10.288], [0.166, 3.392, 14.696], [8.501, 5.274, 8.201], [4.811, 1.793, 12.092], [6.557, 0.323, 5.627], [7.849, 10.387, 6.558], [6.642, 8.736, 12.081], [0.724, 9.572, 15.217], [1.267, 0.123, 5.432], [0.93, 2.349, 9.677], [5.297, 0.058, 7.915], [2.272, 2.344, 8.775], [1.971, 1.234, 7.646], [5.749, 4.013, 7.141], [7.004, 6.656, 6.346], [0.788, 9.506, 16.999], [9.685, 3.079, 24.021], [4.459, 7.02, 18.224], [4.401, 4.807, 19.898], [0.45, 6.626, 20.313], [5.12, 1.851, 16.913], [3.288, 4.828, 24.448], [1.845, 8.327, 22.926], [4.436, 6.576, 24.014], [5.515, 6.518, 20.222], [0.757, 0.727, 17.002], [7.141, 7.003, 14.945], [9.684, 6.579, 24.03], [5.685, 6.577, 22.429], [5.727, 1.326, 24.395], [0.495, 2.933, 20.369], [4.399, 1.592, 19.969], [8.536, 8.33, 24.456], [1.665, 1.213, 20.576], [8.539, 1.335, 24.456], [9.667, 1.295, 20.712], [8.537, 4.827, 24.451], [4.434, 10.074, 24.02], [0.16, 10.039, 20.362], [0.435, 10.072, 22.444], [6.836, 4.905, 20.853], [8.214, 4.665, 18.36], [6.901, 3.124, 15.001], [0.478, 4.83, 24.394], [6.915, 8.371, 20.537], [1.742, 3.266, 18.772], [4.107, 9.936, 18.574], [2.963, 10.075, 22.632], [9.531, 5.806, 15.003], [1.694, 8.316, 20.783], [5.998, 6.691, 16.809], [8.215, 3.08, 22.632], [0.479, 1.329, 24.394], [7.101, 8.329, 22.922], [8.19, 1.432, 17.209], [3.287, 8.327, 24.446], [9.686, 10.078, 24.031], [8.315, 8.151, 19.023], [8.214, 10.081, 22.645], [2.959, 6.577, 22.631], [8.173, 1.443, 19.311], [0.442, 3.078, 22.438], [4.37, 8.281, 20.525], [6.822, 1.35, 20.856], [0.433, 6.582, 22.442], [2.966, 3.076, 22.637], [5.728, 4.834, 24.394], [5.58, 3.25, 20.347], [3.288, 1.325, 24.45], [5.393, 10.178, 20.246], [9.337, 3.292, 19.353], [6.853, 3.164, 18.829], [7.333, 5.175, 16.615], [7.102, 1.33, 22.928], [9.673, 8.235, 20.554], [8.213, 6.58, 22.641], [5.727, 8.323, 24.39], [7.557, 4.989, 14.544], [7.098, 4.83, 22.922], [2.984, 8.256, 19.03], [4.434, 3.077, 24.027], [1.193, 4.812, 20.856], [5.688, 3.083, 22.444], [1.344, 9.655, 18.67], [0.478, 8.329, 24.404], [5.688, 10.073, 22.437], [1.85, 4.827, 22.922], [1.851, 1.326, 22.923], [2.878, 1.313, 18.234], [7.387, 2.271, 12.244], [2.849, 8.848, 14.874], [9.075, 10.077, 19.046], [1.346, 5.386, 16.236], [9.964, 8.535, 17.121], [2.716, 4.868, 17.71], [9.894, 6.864, 11.566], [8.094, 8.122, 12.416], [0.069, 7.821, 13.124], [8.24, 10.334, 15.07], [6.892, 6.399, 18.715], [4.773, 3.175, 15.419], [2.907, 3.029, 16.574], [7.132, 8.426, 17.138], [6.618, 10.538, 18.742], [5.663, 5.28, 13.759], [9.101, 8.204, 14.928], [9.38, 6.244, 19.038], [1.764, 6.614, 18.806], [4.748, 4.89, 16.499], [9.658, 1.652, 15.661], [6.416, 10.528, 16.53], [2.294, 8.623, 16.824]]}, "run_times": ["melt and quench of 2 cells with the learned potential PET-MAD, 64 runs (168 atoms): 4,283 to 6,099 s each on 4 vCPUs (AMD EPYC).", "r²SCAN relaxation, 128 runs (168 atoms): 510 to 3,477 s each on 16 vCPUs (AMD EPYC, Intel Xeon).", "HSE06 single point, 4 runs (168 atoms): 760 to 1,526 s each on 16 vCPUs (AMD EPYC, Intel Xeon)."]}